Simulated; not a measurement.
{"formula": "Ag2(BF4)F2", "space_group": "Pmc2_1", "property": "orbital make-up of the electronic states", "method": {"name": "r²SCAN, with Löwdin's projections of the states", "program": "our DFT code", "known_error": "In our tests on 61 crystals, our DFT code and VASP agreed within 0.05 eV on a centre and 1 point on a share nine times in ten, but another choice of orbitals often changes a share by 10 to 60% of itself, and typically moves a centre by 0.1 eV, or by 0.3 for an early metal's d and 0.7 for a metal's p."}, "notes": ["Our DFT code projects the states on free atoms' orbitals, made orthogonal by Löwdin's method, and our own script averages over energy, so counts and shares are approximate.", "A shell's centre is the mean energy of the middle 80% of its filled states, over all its element's atoms, and its marks are the means around their 10% and 90% points. Its count includes its share of the bonds, so a formally empty shell has one too.", "What a shell has below the lowest energy that is counted, as in the 2s bands of N, O and F, is left out, so its count can be short.", "Energies are from the Fermi level, and states are counted down to −12 eV. A shell may have gaps between its marks, so its centre is a mean and needn't be a level. Weight in a distant band can pull a mark far out, and the centre too.", "Densities of states are of both spins, and are converged to about 5%, except beside narrow peaks and in dips. Those at the Fermi level are averaged over about 0.1 eV, so beside a steep edge they take in its tail.", "The rest of the states lies in shells that aren't named, such as most elements' outer s, or in no orbital, as between the atoms. Most metals' empty p shells aren't projected on, so their neighbours' counts and shares take in part of that weight.", "The remaining notes are on the crystal's structure and ground state.", "Without a U, r²SCAN can turn an insulating oxide or halide with moments into a metal.", "r²SCAN can give a metal moments that are too large, or that the real one lacks, and can choose the wrong order."], "caution": "The crystal's structure or ground state is in some doubt; see the notes after the results.", "structure": {"cell": {"a": 5.13, "b": 7.777, "c": 6.671}, "sites": [["Ag", "2a", 0, 0.129, 0], ["Ag", "2a", 0, 0.37, 0.4456], ["B", "2b", 0.5, 0.1906, 0.6124], ["F", "2a", 0, 0.1073, 0.3374], ["F", "2a", 0, 0.392, 0.1025], ["F", "2b", 0.5, 0.0162, 0.5738], ["F", "2b", 0.5, 0.2882, 0.436], ["F", "4c", 0.2755, 0.2374, 0.7239]], "relaxed_in": "r²SCAN", "starting_structure": "a calculated one from the Alexandria database"}, "values": {"filled_shells": {"Ag 4d": {"electrons_per_atom": 9.6, "centre_eV": -2.04, "lower_mark_eV": -4.5, "upper_mark_eV": -1.1}, "B 2p": {"electrons_per_atom": 0.8, "centre_eV": -7.12, "lower_mark_eV": -7.5, "upper_mark_eV": -5.9}, "F 2p": {"electrons_per_atom": 5.6, "centre_eV": -4.65, "lower_mark_eV": -7.4, "upper_mark_eV": -2.5}}, "states_at_the_fermi_level_per_eV_per_atom": 0.22, "mean_states_per_eV_per_atom_in_ranges_from_the_fermi_level": {"−1.5 to 0 eV": 0.48, "−0.3 to 0 eV": 0.12, "0 to 0.3 eV": 0.35, "0 to 1.5 eV": 0.074}, "shares_at_the_fermi_level_percent": {"Ag 4d": 66, "F 2p": 30, "the rest": 4}, "states_at_the_fermi_level_per_eV_per_atom_of_its_element": {"Ag 4d": 0.64, "B 2p": 0.002, "F 2p": 0.097}}, "ground_state": {"method": "r²SCAN", "program": "our DFT code", "energy_above_hull_meV_per_atom": 38, "magnetic_order": "ferromagnetic", "kind_of_order_is_decided_in_this_method": false}, "notes_on_the_results": {"notes": ["Within 1.5 eV of the Fermi level the density of states, per eV and atom and averaged over about 0.1 eV, is highest (1.70) at the lower end of that range. Within 1.5 eV of the Fermi level it is lowest (0.000) at the upper end of that range.", "The remaining notes are on the crystal's structure and ground state.", "The crystal's relaxation began in space group P1 with 18 atoms in the primitive cell, and ended within 0.03 Å of the higher symmetry of space group Pmc2_1.", "The magnetic order is undecided, since the lowest states are too close to rank with confidence."]}, "run_times": {"this_property": ["Our DFT code, r²SCAN single point with density of states (18 atoms, 210 k-points, 1,170-point k-mesh for the density of states, spin-polarised): 5.9 min on 16 vCPUs (AMD EPYC)."]}}